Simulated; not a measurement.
{"formula": "Dy2OS2", "space_group": "P2_1/c", "property": "point defect", "of": {"defect": "interstitial S"}, "method": {"name": "HSE06 supercell at one k-point, with the atoms held where r²SCAN left them after a search in PBEsol, and corrected for its size", "program": "VASP 6.6.1, with our DFT code for the band gap and the permittivities, and pydefect 0.10.1 for the correction"}, "notes": ["Charges from +2 to −2 were calculated, in a supercell of 60 atoms whose images lie 9.7 Å apart. There, at one mean-value k-point, away from Γ, VASP relaxed 22 defect structures with PBEsol, and then, with r²SCAN, the best at each charge that the defect held. A relaxation stops, often at its first step in the second functional, once it is predicted to gain under 4 meV more in the first or 8 meV in the second, and that gain is counted. One that runs out of steps may have up to 50 meV left. The size correction (after Kumagai and Oba) uses a static permittivity of 15.8 to 16.8 by axis.", "Only its likeliest places were calculated, so a lower one may have been missed. Only the nearest neighbours are listed, so longer bonds may be left out.", "The remaining notes are on the crystal's structure and ground state.", "Dy is calculated as trivalent, with its 4f electrons held in the core, so their moment and levels are left out. Its PAW file is pslibrary's, regenerated with an added f projector that was set by agreement with VASP.", "The gap in r²SCAN is usually too narrow, but the 4f levels that are left out, above all Pr's and Tb's, can really lie inside a wide gap, and make the real one narrower still."], "caution": "Some of these results are doubtful; see the notes after them.", "structure": {"cell": {"a": 8.256, "b": 6.879, "c": 6.849, "beta": 99.44}, "sites": [["Dy", "4e", 0.0763, 0.1434, 0.3218], ["Dy", "4e", 0.3613, 0.5539, 0.2497], ["O", "4e", 0.1166, 0.0871, 0.6498], ["S", "4e", 0.1801, 0.6344, 0.5754], ["S", "4e", 0.4236, 0.2229, 0.4697]], "relaxed_in": "r²SCAN", "starting_structure": "a measured one from the Crystallography Open Database"}, "values": {"host_band_gap_eV": 3.54, "stable_charges": [2, 0, -2], "transition_levels": [{"charges": "+2/0", "above_valence_band_eV": 0.5, "below_conduction_band_eV": 3.05}, {"charges": "0/-2", "above_valence_band_eV": 2.54, "below_conduction_band_eV": 1.0}]}, "ground_state": {"method": "r²SCAN", "program": "our DFT code", "energy_above_hull_meV_per_atom": 9, "magnetic_order_without_4f_moments": "none"}, "notes_on_the_results": {"notes": ["VASP then ran HSE06 on five of the defect's structures and on the perfect cell, with the atoms held. Those are the states that were stable in r²SCAN or might become so, and the hybrid hasn't tested any other charge. The valence-band top is the perfect cell's highest level, moved by r²SCAN's step from its k-point to the true top, and the gap of 3.5 eV is HSE06's by our DFT code. The 4f electrons of Dy are held in the core, so any band edge, level or trapping that they would bring is left out.", "As the Fermi level rises through the gap, the defect's charge goes from +2 to 0, then −2. (+2/0) lies 0.50 eV above the valence-band top and 3.05 eV below the conduction-band bottom. It takes more than one electron at once (negative U), and there the charge +1 lies 0.22 eV higher. (0/−2) lies 2.54 eV above the valence-band top and 1.00 eV below the conduction-band bottom. It takes more than one electron at once (negative U), and there the charge −1 lies 0.21 eV higher.", "Counting from the valence-band top, the study from r²SCAN's energies, in the same gap, has (+2/0) at 0.48 eV; (0/−2) at 2.55 eV.", "At a charge of −2, it has 4 Dy at 2.56 to 2.71 Å and 3 S at 2.75 to 2.81 Å, and one S atom has moved 0.7 Å away from it. At a charge of 0, it has 1 S at 2.07 Å, and one S atom has moved 0.8 Å away from it. At a charge of +2, it has 2 S at 2.08 to 2.12 Å.", "Not every starting structure settled in the search for a distortion that traps a hole at a charge of −2, so a lower state at a charge of −1 may have been missed.", "HSE06 often makes so wide a gap too narrow, by a few tenths of an eV or, in the widest, by over 2 eV, so levels may lie further from one edge or both than is given, and one just inside the true gap may be missed."], "on_the_method": {"known_error": "This sort of defect wasn't checked systematically, but donors' levels deeper than 0.1 eV were 0.3 eV from measured ones on average, and anion vacancies' 0.5 eV."}}, "run_times": {"this_property": ["Our DFT code, r²SCAN single point (20 atoms, 30 k-points): 12 s on 4 vCPUs (AMD EPYC).", "Our DFT code, HSE06 single point with band energies (20 atoms, 30 k-points, bands at 1 k-point): 2.5 min on 16 vCPUs (AMD EPYC).", "Our DFT code, r²SCAN single point with band energies (20 atoms, 54 k-points, bands at 4 k-points): 19 s on 4 vCPUs (AMD EPYC).", "Our DFT code, r²SCAN DFPT Γ-point phonons, permittivity and Born charges with their ground state (20 atoms, 30 k-points, 288-point k-mesh for the field's response in a reduced basis): 11 min on 16 vCPUs (AMD EPYC).", "pydefect, finite-size charge corrections, 29 runs: 2 to 4 s each on 4 vCPUs, summing to 77 s.", "Its runs, timed or not, include those on the perfect crystal, and the semilocal search for the defect's structures."]}}